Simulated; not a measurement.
{"formula": "La2ZrS5", "space_group": "Pnma", "property": "shifts of the vibrations at Γ with pressure", "method": {"name": "harmonic modes at Γ, from force constants by perturbation theory in r²SCAN, in cells with 2% less and more volume, with the shape and atoms relaxed", "program": "The DFT code, with our own scripts for the modes and their slopes", "known_error": "In our tests on 14 insulators without moments, half of 62 measured slopes, all under 10 cm⁻¹ per GPa, were met within 0.4, and nine in ten within 1.1."}, "notes": ["A Grüneisen parameter is −d ln ν/d ln V, and a slope is that times the frequency over the bulk modulus, both at zero pressure and 0 K.", "Under 50 cm⁻¹ neither a Grüneisen parameter nor a slope counts as a value, since a small error in the forces can change them much.", "In our tests, two codes' Grüneisen parameters differed by up to 0.15 for lines above 170 cm⁻¹, and mostly by up to 0.4 for those from 90 to 150, and none under 90 was compared. For a line near 90 cm⁻¹ that pressure softens fast, they were −5.9 and −4.4.", "Polar modes are taken at their transverse frequencies.", "The remaining notes are on the crystal's structure and ground state.", "The gap in r²SCAN is typically 20 to 30% too narrow, by our tests."], "structure": {"cell": {"a": 11.599, "b": 8.224, "c": 7.445}, "sites": [["La", "8d", 0.1724, 0.0013, 0.0529], ["Zr", "4c", 0.0093, 0.25, 0.5729], ["S", "4c", 0.0046, 0.25, 0.9417], ["S", "4c", 0.19, 0.25, 0.3576], ["S", "4c", 0.2932, 0.25, 0.8368], ["S", "8d", 0.0762, 0.5339, 0.6739]], "relaxed_in": "r²SCAN", "starting_structure": "a measured one from the Crystallography Open Database"}, "values": {"highest_mode_slope_cm-1_per_GPa": 4.1, "highest_mode_gruneisen_parameter": 0.93, "least_gruneisen_parameter_of_modes_from_50_cm-1": 0.2, "modes": [{"frequency_cm-1": 50, "symmetry": "Ag", "allowed_in": "Raman", "gruneisen_parameter": null, "slope_cm-1_per_GPa": null, "kinetic_energy_and_motion": "La 82%, S 17%"}, {"frequency_cm-1": 59, "symmetry": "B3g", "allowed_in": "Raman", "gruneisen_parameter": 2.5, "slope_cm-1_per_GPa": 1.9, "kinetic_energy_and_motion": "La 67%, S 24%"}, {"frequency_cm-1": 70, "symmetry": "B1g", "allowed_in": "Raman", "gruneisen_parameter": 3.7, "slope_cm-1_per_GPa": 3.5, "kinetic_energy_and_motion": "La 91%"}, {"frequency_cm-1": 74, "symmetry": "Au", "allowed_in": "neither Raman nor infrared", "gruneisen_parameter": 1.1, "slope_cm-1_per_GPa": 1.0, "kinetic_energy_and_motion": "La 46%, Zr 36%, S 18%"}, {"frequency_cm-1": 75, "symmetry": "B1u", "allowed_in": "infrared", "gruneisen_parameter": 1.7, "slope_cm-1_per_GPa": 1.7, "kinetic_energy_and_motion": "La 66%, Zr 17%, S 17%"}, {"frequency_cm-1": 77, "symmetry": "Au", "allowed_in": "neither Raman nor infrared", "gruneisen_parameter": 2.7, "slope_cm-1_per_GPa": 2.8, "kinetic_energy_and_motion": "La 85%"}, {"frequency_cm-1": 81, "symmetry": "B3u", "allowed_in": "infrared", "gruneisen_parameter": 0.3, "slope_cm-1_per_GPa": 0.4, "kinetic_energy_and_motion": "S 44%, Zr 37%, La 19%"}, {"frequency_cm-1": 82, "symmetry": "B3g", "allowed_in": "Raman", "gruneisen_parameter": 2.0, "slope_cm-1_per_GPa": 2.2, "kinetic_energy_and_motion": "La 87%"}, {"frequency_cm-1": 82, "symmetry": "B2u", "allowed_in": "infrared", "gruneisen_parameter": 1.5, "slope_cm-1_per_GPa": 1.7, "kinetic_energy_and_motion": "La 96%"}, {"frequency_cm-1": 90, "symmetry": "Au", "allowed_in": "neither Raman nor infrared", "gruneisen_parameter": 2.2, "slope_cm-1_per_GPa": 2.7, "kinetic_energy_and_motion": "La 84%"}, {"frequency_cm-1": 94, "symmetry": "B2u", "allowed_in": "infrared", "gruneisen_parameter": 1.6, "slope_cm-1_per_GPa": 2.0, "kinetic_energy_and_motion": "Zr 47%, La 42%"}, {"frequency_cm-1": 95, "symmetry": "B1g", "allowed_in": "Raman", "gruneisen_parameter": 1.3, "slope_cm-1_per_GPa": 1.6, "kinetic_energy_and_motion": "La 93%"}, {"frequency_cm-1": 105, "symmetry": "Au", "allowed_in": "neither Raman nor infrared", "gruneisen_parameter": 2.0, "slope_cm-1_per_GPa": 2.8, "kinetic_energy_and_motion": "La 67%, S 17%, Zr 16%"}, {"frequency_cm-1": 105, "symmetry": "B3g", "allowed_in": "Raman", "gruneisen_parameter": 1.1, "slope_cm-1_per_GPa": 1.6, "kinetic_energy_and_motion": "La 88%"}, {"frequency_cm-1": 106, "symmetry": "B1g", "allowed_in": "Raman", "gruneisen_parameter": 2.2, "slope_cm-1_per_GPa": 3.1, "kinetic_energy_and_motion": "La 99%"}, {"frequency_cm-1": 106, "symmetry": "B2g", "allowed_in": "Raman", "gruneisen_parameter": 1.1, "slope_cm-1_per_GPa": 1.6, "kinetic_energy_and_motion": "La 45%, Zr 30%, S 26%"}, {"frequency_cm-1": 108, "symmetry": "B3u", "allowed_in": "infrared", "gruneisen_parameter": 0.4, "slope_cm-1_per_GPa": 0.5, "kinetic_energy_and_motion": "S 38%, La 35%, Zr 27%"}, {"frequency_cm-1": 111, "symmetry": "B1u", "allowed_in": "infrared", "gruneisen_parameter": 0.9, "slope_cm-1_per_GPa": 1.3, "kinetic_energy_and_motion": "La 50%, Zr 27%, S 23%"}, {"frequency_cm-1": 114, "symmetry": "B2g", "allowed_in": "Raman", "gruneisen_parameter": 1.2, "slope_cm-1_per_GPa": 1.9, "kinetic_energy_and_motion": "La 61%, S 20%, Zr 19%"}, {"frequency_cm-1": 116, "symmetry": "B2u", "allowed_in": "infrared", "gruneisen_parameter": 0.7, "slope_cm-1_per_GPa": 1.1, "kinetic_energy_and_motion": "La 78%, S 15%"}, {"frequency_cm-1": 116, "symmetry": "Ag", "allowed_in": "Raman", "gruneisen_parameter": 0.2, "slope_cm-1_per_GPa": 0.3, "kinetic_energy_and_motion": "La 93%"}, {"frequency_cm-1": 123, "symmetry": "Ag", "allowed_in": "Raman", "gruneisen_parameter": 1.1, "slope_cm-1_per_GPa": 1.7, "kinetic_energy_and_motion": "La 71%, Zr 19%"}, {"frequency_cm-1": 124, "symmetry": "B1u", "allowed_in": "infrared", "gruneisen_parameter": 0.5, "slope_cm-1_per_GPa": 0.7, "kinetic_energy_and_motion": "Zr 43%, S 29%, La 28%"}, {"frequency_cm-1": 128, "symmetry": "Ag", "allowed_in": "Raman", "gruneisen_parameter": 1.2, "slope_cm-1_per_GPa": 2.0, "kinetic_energy_and_motion": "Zr 84%, S 15%"}, {"frequency_cm-1": 132, "symmetry": "B2g", "allowed_in": "Raman", "gruneisen_parameter": 1.1, "slope_cm-1_per_GPa": 2.0, "kinetic_energy_and_motion": "Zr 76%, S 15%"}, {"frequency_cm-1": 133, "symmetry": "Au", "allowed_in": "neither Raman nor infrared", "gruneisen_parameter": 1.1, "slope_cm-1_per_GPa": 1.9, "kinetic_energy_and_motion": "S 86%"}, {"frequency_cm-1": 135, "symmetry": "B3u", "allowed_in": "infrared", "gruneisen_parameter": 1.6, "slope_cm-1_per_GPa": 2.9, "kinetic_energy_and_motion": "La 69%, S 18%"}, {"frequency_cm-1": 139, "symmetry": "B2g", "allowed_in": "Raman", "gruneisen_parameter": 1.5, "slope_cm-1_per_GPa": 2.8, "kinetic_energy_and_motion": "La 91%"}, {"frequency_cm-1": 142, "symmetry": "B1g", "allowed_in": "Raman", "gruneisen_parameter": 1.3, "slope_cm-1_per_GPa": 2.4, "kinetic_energy_and_motion": "Zr 70%, S 28%"}, {"frequency_cm-1": 145, "symmetry": "B1u", "allowed_in": "infrared", "gruneisen_parameter": 0.9, "slope_cm-1_per_GPa": 1.8, "kinetic_energy_and_motion": "La 85%"}, {"frequency_cm-1": 152, "symmetry": "B1g", "allowed_in": "Raman", "gruneisen_parameter": 1.1, "slope_cm-1_per_GPa": 2.3, "kinetic_energy_and_motion": "S 90%"}, {"frequency_cm-1": 152, "symmetry": "Ag", "allowed_in": "Raman", "gruneisen_parameter": 1.1, "slope_cm-1_per_GPa": 2.2, "kinetic_energy_and_motion": "Zr 56%, La 27%, S 17%"}, {"frequency_cm-1": 156, "symmetry": "B3g", "allowed_in": "Raman", "gruneisen_parameter": 1.4, "slope_cm-1_per_GPa": 2.9, "kinetic_energy_and_motion": "S 60%, Zr 38%"}, {"frequency_cm-1": 159, "symmetry": "Ag", "allowed_in": "Raman", "gruneisen_parameter": 0.8, "slope_cm-1_per_GPa": 1.7, "kinetic_energy_and_motion": "S 85%"}, {"frequency_cm-1": 160, "symmetry": "B3g", "allowed_in": "Raman", "gruneisen_parameter": 1.2, "slope_cm-1_per_GPa": 2.5, "kinetic_energy_and_motion": "S 51%, La 39%"}, {"frequency_cm-1": 163, "symmetry": "B2u", "allowed_in": "infrared", "gruneisen_parameter": 1.5, "slope_cm-1_per_GPa": 3.3, "kinetic_energy_and_motion": "S 89%"}, {"frequency_cm-1": 167, "symmetry": "B2g", "allowed_in": "Raman", "gruneisen_parameter": 1.0, "slope_cm-1_per_GPa": 2.2, "kinetic_energy_and_motion": "S 58%, La 30%"}, {"frequency_cm-1": 168, "symmetry": "B3u", "allowed_in": "infrared", "gruneisen_parameter": 1.2, "slope_cm-1_per_GPa": 2.6, "kinetic_energy_and_motion": "La 77%"}, {"frequency_cm-1": 172, "symmetry": "B2g", "allowed_in": "Raman", "gruneisen_parameter": 0.57, "slope_cm-1_per_GPa": 1.3, "kinetic_energy_and_motion": "S 50%, La 39%"}, {"frequency_cm-1": 184, "symmetry": "B1u", "allowed_in": "infrared", "gruneisen_parameter": 1.38, "slope_cm-1_per_GPa": 3.4, "kinetic_energy_and_motion": "S 77%, Zr 22%"}, {"frequency_cm-1": 191, "symmetry": "B3u", "allowed_in": "infrared", "gruneisen_parameter": 1.25, "slope_cm-1_per_GPa": 3.2, "kinetic_energy_and_motion": "S 40%, Zr 31%, La 30%"}, {"frequency_cm-1": 193, "symmetry": "B2u", "allowed_in": "infrared", "gruneisen_parameter": 1.91, "slope_cm-1_per_GPa": 4.9, "kinetic_energy_and_motion": "S 87%"}, {"frequency_cm-1": 196, "symmetry": "Ag", "allowed_in": "Raman", "gruneisen_parameter": 1.8, "slope_cm-1_per_GPa": 4.7, "kinetic_energy_and_motion": "S 98%; stretches Zr–S"}, {"frequency_cm-1": 199, "symmetry": "B1u", "allowed_in": "infrared", "gruneisen_parameter": 1.47, "slope_cm-1_per_GPa": 3.9, "kinetic_energy_and_motion": "S 93%"}, {"frequency_cm-1": 200, "symmetry": "B2g", "allowed_in": "Raman", "gruneisen_parameter": 1.63, "slope_cm-1_per_GPa": 4.3, "kinetic_energy_and_motion": "S 88%; stretches Zr–S"}, {"frequency_cm-1": 203, "symmetry": "Au", "allowed_in": "neither Raman nor infrared", "gruneisen_parameter": 1.47, "slope_cm-1_per_GPa": 4.0, "kinetic_energy_and_motion": "S 96%"}, {"frequency_cm-1": 205, "symmetry": "B3g", "allowed_in": "Raman", "gruneisen_parameter": 1.35, "slope_cm-1_per_GPa": 3.7, "kinetic_energy_and_motion": "S 94%"}, {"frequency_cm-1": 205, "symmetry": "B2u", "allowed_in": "infrared", "gruneisen_parameter": 1.57, "slope_cm-1_per_GPa": 4.3, "kinetic_energy_and_motion": "S 92%"}, {"frequency_cm-1": 208, "symmetry": "Au", "allowed_in": "neither Raman nor infrared", "gruneisen_parameter": 1.83, "slope_cm-1_per_GPa": 5.0, "kinetic_energy_and_motion": "S 97%"}, {"frequency_cm-1": 208, "symmetry": "B1g", "allowed_in": "Raman", "gruneisen_parameter": 1.63, "slope_cm-1_per_GPa": 4.5, "kinetic_energy_and_motion": "S 100%"}, {"frequency_cm-1": 210, "symmetry": "B2g", "allowed_in": "Raman", "gruneisen_parameter": 1.48, "slope_cm-1_per_GPa": 4.1, "kinetic_energy_and_motion": "S 85%"}, {"frequency_cm-1": 211, "symmetry": "B3g", "allowed_in": "Raman", "gruneisen_parameter": 1.84, "slope_cm-1_per_GPa": 5.2, "kinetic_energy_and_motion": "S 86%"}, {"frequency_cm-1": 214, "symmetry": "B3u", "allowed_in": "infrared", "gruneisen_parameter": 1.89, "slope_cm-1_per_GPa": 5.4, "kinetic_energy_and_motion": "S 85%; stretches Zr–S"}, {"frequency_cm-1": 215, "symmetry": "Ag", "allowed_in": "Raman", "gruneisen_parameter": 1.61, "slope_cm-1_per_GPa": 4.6, "kinetic_energy_and_motion": "S 95%"}, {"frequency_cm-1": 216, "symmetry": "B1u", "allowed_in": "infrared", "gruneisen_parameter": 1.79, "slope_cm-1_per_GPa": 5.1, "kinetic_energy_and_motion": "S 91%; stretches Zr–S"}, {"frequency_cm-1": 221, "symmetry": "B3u", "allowed_in": "infrared", "gruneisen_parameter": 1.64, "slope_cm-1_per_GPa": 4.8, "kinetic_energy_and_motion": "S 87%"}, {"frequency_cm-1": 222, "symmetry": "Ag", "allowed_in": "Raman", "gruneisen_parameter": 1.41, "slope_cm-1_per_GPa": 4.2, "kinetic_energy_and_motion": "S 95%"}, {"frequency_cm-1": 224, "symmetry": "B3u", "allowed_in": "infrared", "gruneisen_parameter": 1.38, "slope_cm-1_per_GPa": 4.1, "kinetic_energy_and_motion": "S 88%"}, {"frequency_cm-1": 229, "symmetry": "B1g", "allowed_in": "Raman", "gruneisen_parameter": 1.28, "slope_cm-1_per_GPa": 3.9, "kinetic_energy_and_motion": "S 95%"}, {"frequency_cm-1": 229, "symmetry": "B2u", "allowed_in": "infrared", "gruneisen_parameter": 1.45, "slope_cm-1_per_GPa": 4.4, "kinetic_energy_and_motion": "S 95%"}, {"frequency_cm-1": 233, "symmetry": "Ag", "allowed_in": "Raman", "gruneisen_parameter": 1.28, "slope_cm-1_per_GPa": 4.0, "kinetic_energy_and_motion": "S 90%"}, {"frequency_cm-1": 234, "symmetry": "B1u", "allowed_in": "infrared", "gruneisen_parameter": 1.5, "slope_cm-1_per_GPa": 4.7, "kinetic_energy_and_motion": "S 92%"}, {"frequency_cm-1": 247, "symmetry": "B3u", "allowed_in": "infrared", "gruneisen_parameter": 1.4, "slope_cm-1_per_GPa": 4.6, "kinetic_energy_and_motion": "S 98%; stretches Zr–S"}, {"frequency_cm-1": 249, "symmetry": "B1u", "allowed_in": "infrared", "gruneisen_parameter": 1.41, "slope_cm-1_per_GPa": 4.7, "kinetic_energy_and_motion": "S 82%, Zr 17%; stretches Zr–S"}, {"frequency_cm-1": 250, "symmetry": "B2g", "allowed_in": "Raman", "gruneisen_parameter": 1.8, "slope_cm-1_per_GPa": 6.0, "kinetic_energy_and_motion": "S 82%; stretches Zr–S"}, {"frequency_cm-1": 251, "symmetry": "B1u", "allowed_in": "infrared", "gruneisen_parameter": 2.07, "slope_cm-1_per_GPa": 6.9, "kinetic_energy_and_motion": "S 87%; stretches Zr–S"}, {"frequency_cm-1": 252, "symmetry": "Ag", "allowed_in": "Raman", "gruneisen_parameter": 2.44, "slope_cm-1_per_GPa": 8.2, "kinetic_energy_and_motion": "S 84%, Zr 16%; stretches Zr–S"}, {"frequency_cm-1": 253, "symmetry": "B3g", "allowed_in": "Raman", "gruneisen_parameter": 1.02, "slope_cm-1_per_GPa": 3.4, "kinetic_energy_and_motion": "S 95%"}, {"frequency_cm-1": 257, "symmetry": "B1g", "allowed_in": "Raman", "gruneisen_parameter": 0.9, "slope_cm-1_per_GPa": 3.0, "kinetic_energy_and_motion": "S 100%"}, {"frequency_cm-1": 258, "symmetry": "B2g", "allowed_in": "Raman", "gruneisen_parameter": 1.52, "slope_cm-1_per_GPa": 5.2, "kinetic_energy_and_motion": "S 93%"}, {"frequency_cm-1": 259, "symmetry": "Au", "allowed_in": "neither Raman nor infrared", "gruneisen_parameter": 1.18, "slope_cm-1_per_GPa": 4.1, "kinetic_energy_and_motion": "S 84%; stretches Zr–S"}, {"frequency_cm-1": 262, "symmetry": "B2u", "allowed_in": "infrared", "gruneisen_parameter": 1.13, "slope_cm-1_per_GPa": 3.9, "kinetic_energy_and_motion": "S 86%"}, {"frequency_cm-1": 265, "symmetry": "Au", "allowed_in": "neither Raman nor infrared", "gruneisen_parameter": 1.17, "slope_cm-1_per_GPa": 4.1, "kinetic_energy_and_motion": "S 99%"}, {"frequency_cm-1": 267, "symmetry": "B3u", "allowed_in": "infrared", "gruneisen_parameter": 1.15, "slope_cm-1_per_GPa": 4.1, "kinetic_energy_and_motion": "S 85%; stretches Zr–S"}, {"frequency_cm-1": 277, "symmetry": "B2g", "allowed_in": "Raman", "gruneisen_parameter": 1.25, "slope_cm-1_per_GPa": 4.6, "kinetic_energy_and_motion": "S 89%"}, {"frequency_cm-1": 280, "symmetry": "Ag", "allowed_in": "Raman", "gruneisen_parameter": 1.21, "slope_cm-1_per_GPa": 4.5, "kinetic_energy_and_motion": "S 97%"}, {"frequency_cm-1": 280, "symmetry": "B3u", "allowed_in": "infrared", "gruneisen_parameter": 1.53, "slope_cm-1_per_GPa": 5.7, "kinetic_energy_and_motion": "S 76%, Zr 23%; stretches Zr–S"}, {"frequency_cm-1": 287, "symmetry": "B2g", "allowed_in": "Raman", "gruneisen_parameter": 1.31, "slope_cm-1_per_GPa": 5.0, "kinetic_energy_and_motion": "S 97%; stretches Zr–S"}, {"frequency_cm-1": 287, "symmetry": "B1u", "allowed_in": "infrared", "gruneisen_parameter": 1.1, "slope_cm-1_per_GPa": 4.2, "kinetic_energy_and_motion": "S 95%"}, {"frequency_cm-1": 293, "symmetry": "B2u", "allowed_in": "infrared", "gruneisen_parameter": 1.69, "slope_cm-1_per_GPa": 6.6, "kinetic_energy_and_motion": "S 91%; stretches Zr–S"}, {"frequency_cm-1": 293, "symmetry": "Au", "allowed_in": "neither Raman nor infrared", "gruneisen_parameter": 1.6, "slope_cm-1_per_GPa": 6.2, "kinetic_energy_and_motion": "S 92%; stretches Zr–S"}, {"frequency_cm-1": 294, "symmetry": "B3g", "allowed_in": "Raman", "gruneisen_parameter": 1.0, "slope_cm-1_per_GPa": 3.9, "kinetic_energy_and_motion": "S 75%, Zr 25%; stretches Zr–S"}, {"frequency_cm-1": 298, "symmetry": "B1g", "allowed_in": "Raman", "gruneisen_parameter": 0.99, "slope_cm-1_per_GPa": 3.9, "kinetic_energy_and_motion": "S 80%, Zr 20%; stretches Zr–S"}, {"frequency_cm-1": 303, "symmetry": "B2g", "allowed_in": "Raman", "gruneisen_parameter": 0.99, "slope_cm-1_per_GPa": 4.0, "kinetic_energy_and_motion": "S 93%; stretches Zr–S"}, {"frequency_cm-1": 309, "symmetry": "Ag", "allowed_in": "Raman", "gruneisen_parameter": 1.24, "slope_cm-1_per_GPa": 5.1, "kinetic_energy_and_motion": "S 92%; stretches Zr–S"}, {"frequency_cm-1": 311, "symmetry": "B3g", "allowed_in": "Raman", "gruneisen_parameter": 1.45, "slope_cm-1_per_GPa": 6.0, "kinetic_energy_and_motion": "S 98%"}, {"frequency_cm-1": 316, "symmetry": "B1g", "allowed_in": "Raman", "gruneisen_parameter": 1.36, "slope_cm-1_per_GPa": 5.7, "kinetic_energy_and_motion": "S 92%"}, {"frequency_cm-1": 320, "symmetry": "B3u", "allowed_in": "infrared", "gruneisen_parameter": 0.67, "slope_cm-1_per_GPa": 2.8, "kinetic_energy_and_motion": "S 97%; stretches Zr–S"}, {"frequency_cm-1": 323, "symmetry": "B2g", "allowed_in": "Raman", "gruneisen_parameter": 0.88, "slope_cm-1_per_GPa": 3.8, "kinetic_energy_and_motion": "S 97%; stretches Zr–S"}, {"frequency_cm-1": 325, "symmetry": "Ag", "allowed_in": "Raman", "gruneisen_parameter": 0.89, "slope_cm-1_per_GPa": 3.8, "kinetic_energy_and_motion": "S 99%; stretches Zr–S"}, {"frequency_cm-1": 326, "symmetry": "B3u", "allowed_in": "infrared", "gruneisen_parameter": 1.14, "slope_cm-1_per_GPa": 4.9, "kinetic_energy_and_motion": "S 99%"}, {"frequency_cm-1": 329, "symmetry": "B1u", "allowed_in": "infrared", "gruneisen_parameter": 0.8, "slope_cm-1_per_GPa": 3.5, "kinetic_energy_and_motion": "S 82%, Zr 16%; stretches Zr–S"}, {"frequency_cm-1": 331, "symmetry": "B1u", "allowed_in": "infrared", "gruneisen_parameter": 0.93, "slope_cm-1_per_GPa": 4.1, "kinetic_energy_and_motion": "S 93%; stretches Zr–S"}], "bulk_modulus_GPa": 75, "percent_change_of_axes_for_1_percent_of_volume": {"a": 0.54, "b": 0.05, "c": 0.4}}, "ground_state": {"method": "r²SCAN", "program": "dft", "energy_above_hull_meV_per_atom": 0, "magnetic_order": "none"}, "notes_on_the_results": {"notes": ["A separate calculation of its harmonic spectrum, by frozen waves, found no imaginary mode at its own wavevectors."]}, "run_times": {"this_property": ["r²SCAN relaxation in a fixed cell, 8 runs (32 atoms, 72 k-points): from 26 s (1 step) to 65 s (5 steps) on 16 vCPUs (AMD EPYC), summing to 6.4 min.", "r²SCAN DFPT Γ-point phonons with their ground state, 4 runs (32 atoms): from 79 s (36 k-points) to 10 min (144 k-points) on 16 vCPUs, summing to 26 min.", "Together these used 8.8 vCPU-hours."]}}